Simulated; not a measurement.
{"formula": "NaIF4", "space_group": "I4/mcm", "property": "Bader charges", "method": {"name": "r²SCAN, with Bader's analysis of the density", "program": "our DFT code", "known_error": "In our tests on over 100 crystals, our DFT code's and VASP's mean charges of an element differed by 0.01 e in the median, and by about 0.3 e at most, in perchlorates, where our DFT code's match a calculation with all the electrons."}, "notes": ["A Bader charge is not an oxidation state: in a salt it's usually smaller, and in an alloy it also counts how the atoms share the space.", "Our own script averages the atoms' charges, and gives any maximum of the density on a bond between two like atoms of a non-metal or metalloid to those atoms.", "The values leave out spin–orbit coupling.", "The remaining notes are on the crystal's structure and ground state.", "The gap of a halide in r²SCAN is typically 25 to 35% too narrow, by our tests.", "With spin–orbit coupling a gap in r²SCAN is usually too narrow, so it needn't be nearer the real one than the gap without."], "values": {"mean_charges_e": {"Na": 0.93, "I": 1.92, "F": -0.71}, "mean_basin_volumes_Å3": {"Na": 9.1, "I": 21.8, "F": 15.4}}, "structure": {"cell": {"a": 5.896, "c": 10.838}, "sites": [["Na", "4a", 0, 0, 0.25], ["I", "4d", 0, 0.5, 0], ["F", "16l", 0.168, 0.668, 0.1379]], "relaxed_in": "r²SCAN", "starting_structure": "a calculated one, made by putting other elements into a structure from the Materials Project or the Crystallography Open Database and relaxing it with the learned potential PET-OMat"}, "ground_state": {"method": "r²SCAN", "program": "our DFT code", "energy_above_hull_meV_per_atom": 36, "magnetic_order": "none"}, "run_times": {"this_property": ["Our DFT code, r²SCAN single point with Bader charges (12 atoms, 200 k-points): 14 s on 4 vCPUs (Intel Xeon)."]}}